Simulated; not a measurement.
{"formula": "Rb3NaNp2Se6", "space_group": "C2/m", "property": "band gap", "method": {"name": "HSE06, without phonons or spin–orbit coupling", "program": "dft", "known_error": "We have no test on such magnets, and in our tests on four magnetic dioxides of actinides HSE06 missed the measured gap by 0.3 eV on average."}, "notes": ["Spin–orbit coupling, which is left out, splits a partly filled f shell, and may change this gap markedly.", "Coordinates of k are in the reciprocal axes of the conventional cell.", "The remaining notes are on the crystal's structure and ground state.", "A partly filled 5f shell has several states in r²SCAN, and a calculation can end in one that is up to 0.1 eV per atom above the lowest, with another gap and another ranking of the magnetic orders.", "The ground state's moments on neptunium are the spins alone, without the orbital moments that spin–orbit coupling brings. The real moments on neptunium, and their order, may be quite different, or they may vanish.", "r²SCAN puts the filled 5f levels of neptunium too high and the empty ones too low, so the real gap may be much wider than r²SCAN's.", "r²SCAN+rVV10 can choose the wrong magnetic order, or give one to a crystal that really has none."], "structure": {"cell": {"a": 7.402, "b": 12.816, "c": 8.212, "beta": 107.31}, "sites": [["Rb", "2a", 0, 0, 0], ["Rb", "4g", 0, 0.3439, 0], ["Na", "2d", 0, 0.5, 0.5], ["Np", "4h", 0, 0.1675, 0.5], ["Se", "4i", 0.21, 0, 0.6939], ["Se", "8j", 0.2452, 0.3214, 0.6999]], "relaxed_in": "r²SCAN+rVV10", "starting_structure": "a calculated one from the Alexandria database"}, "values": {"band_gap_eV": 2.49, "gap_type": "direct", "valence_top_at": "zone-boundary point k = (0, 0, 0.5)", "conduction_bottom_at": "zone-boundary point k = (0, 0, 0.5)", "least_direct_gap_eV": 2.49, "band_gap_with_spin_orbit_eV": null}, "ground_state": {"method": "r²SCAN+rVV10", "program": "dft", "energy_above_hull_meV_per_atom": 0, "band_gap_eV": 1.4, "band_gap_with_spin_orbit_eV": 1.12, "magnetic_order": "antiferromagnetic"}, "notes_on_the_results": {"notes": ["HSE06 with spin–orbit coupling isn't set up here for magnets. The change that the coupling makes in r²SCAN+rVV10 would leave a gap of 2.21 eV, but what it does to this partly filled shell there needn't hold in HSE06."]}, "run_times": {"this_property": ["HSE06 single point with band energies, 2 runs (12 atoms, 3×3×3 k-mesh, bands at 9 k-points, spin-polarised): 11 to 12 min each on 16 vCPUs.", "PBEsol+U single point, 2 runs (12 atoms, 8 k-points, spin-polarised): 34 to 62 s each on 4 vCPUs (Intel Xeon).", "PBEsol+U search for the lowest filling of the orbitals (12 atoms, 8 k-points, spin-polarised, light settings): 2.2 min on 4 vCPUs (AMD EPYC).", "Together these used 6.5 vCPU-hours."]}}